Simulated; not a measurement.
{"material": "amorphous SiO₂/largely crystalline HfO₂ with an oxide layer of 75% Al and 25% Sc", "family": "dipole layers between amorphous silica and largely crystalline hafnia", "design": {"dopant": "Sc", "codopant": "Al", "share": 75}, "added_cations_1e14_per_cm2": {"Al": 5.44, "Sc": 1.81}, "method": "Learned potentials made this structure. NEP89 quenched the two films, and PET-MAD relaxed them, and then, with every mass set to 25 u, melted the middle of the stack at 5000 K, held it at 3200 K for 4.5 ps, cooled it to 1400 K in 9 ps and then to 100 K, and relaxed it. r²SCAN at 500 eV (PAW, Γ point, dipole correction) then relaxed it for up to 12 steps, towards 0.12 eV/Å. Atoms tagged 0 stayed where the potentials put them, and those tagged 2 moved as one body. The undoped stacks' and crystalline oxides' values were calculated beforehand in the DFT code, with the same PAW files. A threshold shift is the vacuum step of a blank, which is the same stack with a layer of HfO₂, less this stack's.", "check_against_measurements": "This method missed its check: for six elements, differences between mean shifts were 0.32 V off, where 0.25 was allowed and predicting no change gives 0.44. That supports a large change's direction, and not its size. The other quantities are unchecked. Measured with Al alone, in other stacks: +40 mV for each 10¹⁴/cm² (Suarez-Segovia et al., IEEE Electron Device Letters), and +0.12 V for 0.56 nm of its oxide (Zheng et al., IEEE Transactions on Electron Devices, 2022). Measured with Sc alone, in other stacks: −0.05 V for a whole film of its oxide, with fixed charge taken out (Adachi et al., ECS Transactions 11(4), 157, 2007).", "limits": "There is no silicon channel, gate metal or fixed charge, and the layer was put at the interface by hand. The potentials have no explicit long-range electrostatics. PET-MAD's energies favour large dipoles more than r²SCAN's do, so it probably exaggerates differences between layers. The slab's free faces can set its gap. The melt's height is fixed by an assumed volume for each oxide, which the added thickness mostly repeats.", "note": "This is one small glass. Its step scatters from glass to glass by 0.6 to 1.2 V, depending on the layer, so only the mean of many is a prediction. A state's shares are as the DFT code divides it among the atoms, and another division would give other shares.", "zero_of_the_shifts": "The blank only adds HfO₂ to HfO₂, which should shift nothing, yet its vacuum step lies 0.26 ± 0.05 V from that of the stack with no layer, for an unknown cause. So the zero of these shifts is unsure by about that much, and those from the blank were mostly more negative than the measured ones.", "threshold_shift_of_all_cells_V": {"mean": 0.098, "standard_error": 0.076, "cells": 128, "mean_from_the_stack_with_no_layer": 0.363}, "r2SCAN": {"vacuum_step_hafnia_less_silica_eV": -1.731, "slab_gap_eV": 4.03, "highest_filled_state_shares": {"Si": 0.01, "O": 0.95, "Hf": 0.02, "Al": 0.0, "Sc": 0.01}, "lowest_empty_state_shares": {"Si": 0.0, "O": 0.39, "Hf": 0.6, "Al": 0.0, "Sc": 0.0}, "threshold_shift_V": -0.181, "largest_force_left_eV_per_angstrom": 0.094, "dopants": {"Al": {"effective_coordination_number": 4.32, "oxygen_bond_angstrom": 1.793, "share_of_its_oxygens_on_Si": 0.6, "share_of_its_oxygens_on_Hf": 0.44}, "Sc": {"effective_coordination_number": 4.17, "oxygen_bond_angstrom": 2.032, "share_of_its_oxygens_on_Si": 0.62, "share_of_its_oxygens_on_Hf": 0.25}}, "Si_O_Si_bridges": 39, "oxygens_on_one_Si": 18, "O_O_bonds": 0}, "structure_from_the_learned_potentials": {"cell_angstrom": [10.5, 10.5, 29.0], "elements": "Si Si O O O O Si Si O Si Si Si O O Si O O O O O Si Si Si O Si Si O O Si Si O Si O O O O O Si Si O O O O O O O O O O O Si O Si O O O Si O O O Si O O O O O O O O Si Si O O O O O O O O Hf Hf O Hf Hf O O Hf O O Hf Hf O O O Hf O O O O O O O Hf O O Hf Hf Hf Hf O O Hf Hf O O O Hf Hf O O O O O O Hf O O Hf Hf O O O O Hf O O Hf O O O Hf O Hf O Al O O Al Sc O O O Al O Sc Al Al O O O O O O Al", "tags": "01010001011101111101010101100000111011110001101110110101101000011001101012222211222222211221121212121111111222211221222111212212121221111122111111111111111111111111", "positions_angstrom": [[0.085, 1.847, 6.489], [1.055, 8.22, 9.571], [5.733, 1.923, 9.151], [4.043, 2.28, 12.552], [9.48, 2.924, 5.858], [9.494, 8.159, 6.429], [8.336, 3.964, 6.484], [2.601, 9.274, 11.973], [6.788, 7.422, 6.199], [4.039, 3.588, 11.6], [6.796, 1.128, 10.02], [6.076, 1.078, 15.269], [6.843, 3.628, 5.91], [3.346, 7.828, 11.763], [6.337, 8.754, 10.349], [5.671, 4.867, 17.673], [5.565, 4.053, 11.511], [2.17, 9.414, 13.52], [8.656, 5.58, 6.38], [0.396, 5.277, 12.09], [0.212, 9.227, 6.78], [1.458, 4.535, 12.982], [4.4, 2.756, 8.756], [0.991, 3.05, 13.473], [8.275, 7.118, 6.861], [8.687, 7.017, 9.989], [1.449, 9.182, 10.836], [4.267, 8.167, 5.417], [3.259, 9.254, 6.168], [3.869, 7.798, 8.536], [1.657, 8.867, 6.056], [5.261, 3.991, 6.171], [9.802, 0.12, 13.991], [8.36, 5.65, 10.842], [2.398, 3.545, 16.029], [4.216, 2.88, 5.546], [5.478, 6.354, 12.685], [10.063, 9.433, 15.073], [4.798, 7.788, 12.444], [3.588, 3.261, 10.061], [1.594, 2.156, 5.94], [10.28, 0.24, 6.293], [2.362, 7.375, 8.964], [5.089, 7.969, 9.639], [2.47, 1.095, 14.98], [8.092, 7.309, 8.481], [8.296, 1.658, 9.734], [3.709, 10.443, 11.703], [6.242, 1.131, 11.566], [3.715, 9.208, 7.738], [4.848, 0.894, 12.409], [7.755, 8.084, 10.745], [5.203, 6.975, 6.097], [8.588, 3.609, 12.649], [8.313, 3.641, 8.065], [1.033, 9.625, 15.836], [2.374, 10.011, 15.035], [0.012, 2.103, 8.09], [10.299, 7.257, 9.975], [4.516, 6.73, 7.536], [3.172, 1.799, 6.217], [5.078, 5.465, 5.471], [3.427, 1.845, 7.828], [2.959, 4.567, 12.352], [10.075, 3.534, 10.088], [3.462, 0.288, 5.66], [4.916, 3.97, 7.783], [6.162, 10.194, 16.132], [6.674, 10.086, 9.538], [9.313, 2.744, 8.958], [2.34, 5.176, 15.85], [0.502, 9.185, 8.398], [9.069, 9.562, 16.339], [4.308, 4.36, 21.77], [1.831, 2.605, 23.528], [4.64, 6.11, 23.581], [9.89, 2.603, 23.582], [1.832, 6.107, 23.528], [3.263, 4.604, 18.094], [9.533, 5.956, 18.301], [3.198, 9.607, 22.054], [7.08, 9.608, 23.526], [5.785, 7.856, 23.156], [0.534, 4.352, 23.157], [4.308, 0.858, 21.771], [1.78, 7.858, 21.569], [0.533, 7.854, 23.156], [3.016, 9.661, 19.925], [5.689, 9.778, 19.164], [0.536, 0.853, 23.157], [8.448, 9.606, 22.054], [1.221, 6.002, 16.707], [5.588, 2.508, 19.044], [9.56, 0.854, 21.769], [9.426, 2.588, 17.552], [7.03, 7.853, 21.569], [3.263, 0.954, 17.97], [1.831, 9.605, 23.528], [8.137, 9.558, 19.783], [7.082, 6.109, 23.529], [8.094, 2.642, 19.962], [5.18, 2.17, 16.079], [6.865, 4.318, 19.435], [7.633, 7.058, 17.883], [2.405, 8.224, 17.911], [1.36, 7.909, 19.488], [1.76, 4.536, 19.484], [3.197, 6.109, 22.055], [5.783, 0.856, 23.157], [4.64, 9.606, 23.581], [7.078, 2.605, 23.526], [3.935, 9.399, 18.036], [9.506, 9.841, 18.237], [9.891, 6.104, 23.579], [1.78, 4.356, 21.571], [5.694, 5.99, 19.922], [8.447, 2.603, 22.055], [8.448, 6.104, 22.054], [4.638, 2.61, 23.583], [4.921, 7.602, 18.191], [2.598, 2.658, 19.877], [8.108, 4.23, 17.763], [9.558, 4.352, 21.771], [10.141, 7.879, 18.247], [3.198, 2.608, 22.054], [7.03, 0.856, 21.57], [10.208, 2.469, 15.713], [5.783, 4.358, 23.158], [6.879, 0.916, 19.463], [7.028, 4.358, 21.571], [8.29, 5.864, 19.939], [1.78, 0.858, 21.57], [9.559, 7.855, 21.767], [6.604, 7.812, 19.409], [0.47, 6.079, 19.755], [2.999, 6.227, 19.902], [4.153, 2.772, 17.596], [5.288, 0.438, 13.922], [4.309, 7.858, 21.768], [9.89, 9.604, 23.581], [1.803, 0.794, 19.462], [0.217, 1.162, 18.223], [7.115, 5.688, 16.391], [0.128, 3.974, 18.405], [0.086, 6.468, 15.342], [9.156, 5.795, 16.103], [4.531, 8.093, 14.0], [9.559, 4.449, 11.41], [6.934, 4.819, 12.556], [0.47, 9.727, 19.736], [8.13, 1.018, 17.925], [5.79, 8.92, 11.878], [4.394, 5.949, 18.655], [1.394, 5.436, 14.416], [9.143, 1.988, 13.937], [1.417, 2.426, 15.069], [5.118, 6.288, 14.508], [6.434, 5.002, 14.594], [10.151, 7.906, 14.521], [3.765, 5.767, 15.477], [6.091, 7.31, 15.663], [3.67, 9.438, 15.913], [7.451, 1.773, 14.84], [5.315, 8.899, 15.34]]}, "structure_after_r2SCAN": {"cell_angstrom": [10.5, 10.5, 29.0], "elements": "Si Si O O O O Si Si O Si Si Si O O Si O O O O O Si Si Si O Si Si O O Si Si O Si O O O O O Si Si O O O O O O O O O O O Si O Si O O O Si O O O Si O O O O O O O O Si Si O O O O O O O O Hf Hf O Hf Hf O O Hf O O Hf Hf O O O Hf O O O O O O O Hf O O Hf Hf Hf Hf O O Hf Hf O O O Hf Hf O O O O O O Hf O O Hf Hf O O O O Hf O O Hf O O O Hf O Hf O Al O O Al Sc O O O Al O Sc Al Al O O O O O O Al", "tags": "01010001011101111101010101100000111011110001101110110101101000011001101012222211222222211221121212121111111222211221222111212212121221111122111111111111111111111111", "positions_angstrom": [[0.085, 1.847, 6.489], [1.083, 8.264, 9.58], [5.733, 1.923, 9.151], [4.235, 2.378, 12.612], [9.48, 2.924, 5.858], [9.494, 8.159, 6.429], [8.336, 3.964, 6.484], [2.61, 9.425, 11.964], [6.788, 7.422, 6.199], [4.175, 3.655, 11.605], [6.821, 1.129, 9.983], [6.147, 1.344, 15.286], [6.843, 3.628, 5.91], [3.324, 7.958, 11.768], [6.353, 8.784, 10.298], [6.01, 5.347, 17.606], [5.688, 4.154, 11.492], [2.188, 9.646, 13.506], [8.656, 5.58, 6.38], [0.538, 5.406, 11.954], [0.212, 9.227, 6.78], [1.596, 4.736, 12.906], [4.4, 2.756, 8.756], [1.08, 3.309, 13.488], [8.275, 7.118, 6.861], [8.712, 7.083, 9.981], [1.48, 9.288, 10.804], [4.267, 8.167, 5.417], [3.259, 9.254, 6.168], [3.869, 7.798, 8.536], [1.657, 8.867, 6.056], [5.261, 3.991, 6.171], [9.931, 0.42, 13.953], [8.422, 5.717, 10.836], [2.524, 3.88, 16.008], [4.216, 2.88, 5.546], [5.539, 6.506, 12.609], [10.152, 9.727, 15.023], [4.802, 7.91, 12.381], [3.656, 3.26, 10.101], [1.594, 2.156, 5.94], [10.28, 0.24, 6.293], [2.362, 7.375, 8.964], [5.095, 7.969, 9.636], [2.522, 1.376, 14.939], [8.092, 7.309, 8.481], [8.319, 1.646, 9.707], [3.751, 10.573, 11.705], [6.323, 1.139, 11.546], [3.715, 9.208, 7.738], [4.949, 0.95, 12.407], [7.766, 8.131, 10.747], [5.203, 6.975, 6.097], [8.705, 3.802, 12.668], [8.313, 3.641, 8.065], [1.095, 9.936, 15.85], [2.426, 10.295, 15.002], [0.012, 2.103, 8.09], [10.318, 7.326, 10.0], [4.516, 6.73, 7.536], [3.172, 1.799, 6.217], [5.078, 5.465, 5.471], [3.427, 1.845, 7.828], [3.1, 4.666, 12.305], [10.072, 3.55, 10.083], [3.462, 0.288, 5.66], [4.916, 3.97, 7.783], [6.083, 10.518, 16.263], [6.692, 10.097, 9.464], [9.313, 2.744, 8.958], [2.575, 5.49, 15.707], [0.502, 9.185, 8.398], [9.151, 9.835, 16.286], [4.65, 4.787, 21.689], [2.174, 3.032, 23.447], [4.983, 6.537, 23.501], [10.232, 3.03, 23.502], [2.174, 6.534, 23.448], [3.599, 5.011, 18.034], [9.864, 6.384, 18.234], [3.54, 10.034, 21.974], [7.422, 10.035, 23.446], [6.128, 8.283, 23.076], [0.876, 4.779, 23.077], [4.65, 1.285, 21.69], [2.122, 8.284, 21.488], [0.875, 8.28, 23.076], [3.358, 10.083, 19.84], [6.003, 10.209, 19.139], [0.878, 1.28, 23.077], [8.791, 10.033, 21.974], [1.558, 6.441, 16.546], [5.925, 2.926, 18.935], [9.902, 1.281, 21.689], [9.675, 3.01, 17.622], [7.373, 8.28, 21.489], [3.546, 1.347, 17.88], [2.174, 10.032, 23.447], [8.48, 9.986, 19.706], [7.424, 6.536, 23.448], [8.464, 3.066, 19.844], [5.288, 2.538, 15.959], [7.181, 4.766, 19.354], [7.955, 7.529, 17.823], [2.759, 8.652, 17.842], [1.71, 8.342, 19.407], [2.089, 4.958, 19.41], [3.539, 6.536, 21.974], [6.125, 1.283, 23.076], [4.982, 10.033, 23.501], [7.42, 3.032, 23.446], [4.306, 9.83, 17.896], [9.821, 10.234, 18.123], [10.233, 6.531, 23.499], [2.122, 4.783, 21.491], [6.015, 6.412, 19.867], [8.789, 3.03, 21.975], [8.79, 6.531, 21.974], [4.98, 3.036, 23.502], [5.253, 8.027, 18.137], [2.942, 3.07, 19.778], [8.413, 4.69, 17.699], [9.9, 4.779, 21.69], [10.491, 8.293, 18.163], [3.54, 3.035, 21.974], [7.372, 1.282, 21.49], [10.321, 2.798, 15.738], [6.125, 4.784, 23.078], [7.194, 1.318, 19.389], [7.37, 4.785, 21.491], [8.618, 6.298, 19.864], [2.123, 1.285, 21.489], [9.901, 8.282, 21.687], [6.921, 8.25, 19.348], [0.817, 6.508, 19.674], [3.341, 6.643, 19.828], [4.404, 3.16, 17.572], [5.426, 0.472, 13.952], [4.651, 8.285, 21.688], [10.232, 10.031, 23.501], [2.118, 1.184, 19.388], [0.508, 1.579, 18.184], [7.422, 6.201, 16.325], [0.453, 4.41, 18.348], [0.369, 6.84, 15.233], [9.469, 6.214, 16.066], [4.592, 8.263, 13.935], [9.666, 4.547, 11.378], [7.056, 5.014, 12.493], [0.788, 10.134, 19.659], [8.408, 1.398, 17.834], [5.788, 9.043, 11.804], [4.724, 6.377, 18.583], [1.602, 5.735, 14.279], [9.256, 2.263, 13.973], [1.522, 2.74, 15.095], [5.374, 6.591, 14.457], [6.781, 5.415, 14.544], [10.309, 8.232, 14.406], [4.046, 5.932, 15.351], [6.305, 7.752, 15.529], [3.755, 9.73, 15.785], [7.528, 1.936, 14.787], [5.389, 9.292, 15.124]]}, "run_times": ["melt and quench of 2 cells with the learned potential PET-MAD, 64 runs (164 atoms): 2,439 to 7,395 s each on 4 vCPUs (AMD EPYC, Intel Xeon).", "r²SCAN relaxation, 128 runs (164 atoms): 96 to 941 s each on 16 vCPUs (AMD EPYC, Intel Xeon).", "HSE06 single point, 4 runs (164 atoms): 360 to 808 s each on 16 vCPUs (AMD EPYC, Intel Xeon)."]}